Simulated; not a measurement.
{"formula": "Sr2Pb2HoCu3O8", "space_group": "P4/mmm", "property": "altermagnetism and spin splitting", "method": {"name": "r²SCAN+U (U = 3 eV on Cu)", "program": "our DFT code", "known_error": "Its classing of a given order agreed with a second analysis for all 137 antiferromagnets in our tests, so it is as sure as the calculated order and structure."}, "notes": ["The class leaves out the moments of the 4f electrons that are held in the core, and so holds only while those have no order of their own.", "The values leave out spin–orbit coupling.", "The remaining notes are on the crystal's structure and ground state.", "A real form can lie above another if it is made at high pressure or temperature. DFT can also misrank two forms, as r²SCAN puts rutile above anatase, and hcp Co above bcc.", "Ho is calculated as trivalent, with its 4f electrons held in the core, so their moment and levels are left out. Its PAW file is pslibrary's, regenerated with an added f projector that was set by agreement with VASP.", "VASP's runs for spin–orbit coupling didn't start from the ground state's filling of the orbitals, and with a U they may have ended in others.", "In our tests on ten oxides and oxychlorides of divalent Cu, the gap in r²SCAN with a U missed measured ones by 0.4 eV on average, and was from 1.0 too narrow to 0.4 too wide.", "The ground state's values with spin–orbit coupling are our DFT code's without it, plus the changes that VASP finds in r²SCAN+U, since our DFT code can't add it with our PAW files that hold 4f electrons in the core.", "r²SCAN+U can choose the wrong magnetic order, or give one to a crystal that really has none.", "Where Cu is beyond divalent, the gap and the moments can be false: r²SCAN with a U gave both to LaCuO₃, whose films are paramagnetic metals (Wang et al., arXiv:2504.07369, 2025)."], "caution": "The crystal's structure or ground state is in some doubt; see the notes after the results.", "structure": {"cell": {"a": 3.801, "c": 15.791}, "sites": [["Sr", "2g", 0, 0, 0.219], ["Pb", "2h", 0.5, 0.5, 0.386], ["Ho", "1a", 0, 0, 0], ["Cu", "1b", 0, 0, 0.5], ["Cu", "2h", 0.5, 0.5, 0.1035], ["O", "2g", 0, 0, 0.382], ["O", "2h", 0.5, 0.5, 0.2499], ["O", "4i", 0, 0.5, 0.0904]], "relaxed_in": "r²SCAN+U (U = 3 eV on Cu)", "starting_structure": "a calculated one from the Materials Project"}, "values": {"is_altermagnet_without_4f_moments": false, "largest_spin_moment_within_a_sphere_without_4f_moments_μB": 0.59}, "ground_state": {"method": "r²SCAN+U", "program": "our DFT code", "energy_above_hull_meV_per_atom": 16, "magnetic_order_without_4f_moments": "antiferromagnetic"}, "notes_on_the_results": {"notes": ["In the calculated order, spins are opposed in all of the Cu2–Cu2 pairs at 3.27 Å and in all at 3.80 Å. An element's sites are numbered as they come in the structure. The real crystal's pattern can be another.", "It isn't an altermagnet, since a translation takes one spin's atoms to the other's, which makes the two spins' bands the same at every k-point. None of the orders that were searched is one.", "The remaining notes are on the crystal's structure and ground state.", "Another structure of this formula, one from the Materials Project in space group P2_1/c, lies 10 meV per atom below the crystal."]}}